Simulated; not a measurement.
{"formula": "C6H18Si2Te", "space_group": "C2/c", "property": "electric field gradients and quadrupole couplings", "method": {"name": "r²SCAN+rVV10", "program": "dft", "known_error": "In our tests on 74 crystals, 83 quadrupole couplings of various elements lay typically 10% from the measured ones, and within 25% four times in five, though small ones can be far off."}, "notes": ["The gradients are for atoms at rest. Vzz is the tensor's principal value of largest size. A coupling is the size of eQVzz/h, for the isotope's tabulated quadrupole moment Q (Stone, IAEA, INDC(NDS)-0833, 2021). A site's number counts its element's sites in the structure's order.", "Spin–orbit coupling is left out, which can move the gradients at and beside Te. In our tests it moved some heavy elements' by next to nothing, and Bi's in Bi₂Se₃ by over half.", "Our tests had no ²H. Where water or a CH₃, NH₃ or NH₄ group turns, a measured coupling is an average, and can be far smaller.", "The remaining notes are on the crystal's structure and ground state.", "In a crystal of molecules, the gap in r²SCAN+rVV10 was typically 35 to 45% narrower than by G₀W₀ in our tests."], "values": {"sites": {"Si": {"Vzz_1e21_V_per_m2": 6.03, "asymmetry": 0.02}, "C1": {"Vzz_1e21_V_per_m2": -0.85, "asymmetry": 0.27}, "C2": {"Vzz_1e21_V_per_m2": -0.9, "asymmetry": 0.05}, "C3": {"Vzz_1e21_V_per_m2": -0.89, "asymmetry": 0.24}, "H1": {"Vzz_1e21_V_per_m2": 2.89, "asymmetry": 0.03, "Vzz_axis": "towards a neighbouring C", "isotope": "2H", "quadrupole_coupling_size_MHz": 0.2, "highest_NQR_line_MHz": 0.151}, "H2": {"Vzz_1e21_V_per_m2": 2.84, "asymmetry": 0.03, "Vzz_axis": "towards a neighbouring C", "isotope": "2H", "quadrupole_coupling_size_MHz": 0.196, "highest_NQR_line_MHz": 0.148}, "H3": {"Vzz_1e21_V_per_m2": 2.8, "asymmetry": 0.03, "Vzz_axis": "towards a neighbouring C", "isotope": "2H", "quadrupole_coupling_size_MHz": 0.193, "highest_NQR_line_MHz": 0.146}, "H4": {"Vzz_1e21_V_per_m2": 2.83, "asymmetry": 0.02, "Vzz_axis": "towards a neighbouring C", "isotope": "2H", "quadrupole_coupling_size_MHz": 0.196, "highest_NQR_line_MHz": 0.148}, "H5": {"Vzz_1e21_V_per_m2": 2.86, "asymmetry": 0.03, "Vzz_axis": "towards a neighbouring C", "isotope": "2H", "quadrupole_coupling_size_MHz": 0.198, "highest_NQR_line_MHz": 0.15}, "H6": {"Vzz_1e21_V_per_m2": 2.89, "asymmetry": 0.02, "Vzz_axis": "towards a neighbouring C", "isotope": "2H", "quadrupole_coupling_size_MHz": 0.2, "highest_NQR_line_MHz": 0.151}, "H7": {"Vzz_1e21_V_per_m2": 2.78, "asymmetry": 0.02, "Vzz_axis": "towards a neighbouring C", "isotope": "2H", "quadrupole_coupling_size_MHz": 0.192, "highest_NQR_line_MHz": 0.145}, "H8": {"Vzz_1e21_V_per_m2": 2.83, "asymmetry": 0.02, "Vzz_axis": "towards a neighbouring C", "isotope": "2H", "quadrupole_coupling_size_MHz": 0.196, "highest_NQR_line_MHz": 0.148}, "H9": {"Vzz_1e21_V_per_m2": 2.87, "asymmetry": 0.02, "Vzz_axis": "towards a neighbouring C", "isotope": "2H", "quadrupole_coupling_size_MHz": 0.198, "highest_NQR_line_MHz": 0.15}, "Te": {"Vzz_1e21_V_per_m2": -46.0, "asymmetry": 0.51}}}, "structure": {"cell": {"a": 9.446, "b": 10.891, "c": 11.594, "beta": 103.93}, "sites": [["Si", "8f", 0.1883, 0.1157, 0.2099], ["C", "8f", 0.1033, 0.2432, 0.1092], ["C", "8f", 0.2025, 0.3236, 0.6455], ["C", "8f", 0.1943, 0.4795, 0.8637], ["H", "8f", 0.0259, 0.2973, 0.1445], ["H", "8f", 0.0461, 0.2071, 0.0226], ["H", "8f", 0.1195, 0.2599, 0.6612], ["H", "8f", 0.105, 0.4238, 0.8807], ["H", "8f", 0.1475, 0.3979, 0.5888], ["H", "8f", 0.147, 0.4431, 0.3076], ["H", "8f", 0.1894, 0.3054, 0.0961], ["H", "8f", 0.2422, 0.0152, 0.5516], ["H", "8f", 0.2296, 0.2257, 0.403], ["Te", "4e", 0, 0.9674, 0.25]], "relaxed_in": "r²SCAN+rVV10", "starting_structure": "a calculated one from the Materials Project"}, "ground_state": {"method": "r²SCAN+rVV10", "program": "dft", "energy_above_hull_meV_per_atom": 28, "magnetic_order": "none"}, "run_times": {"this_property": ["r²SCAN+rVV10 single point with electric field gradients (54 atoms, 75 k-points): 15 s on 16 vCPUs (Intel Xeon)."]}}